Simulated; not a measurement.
{"formula": "CaZn3(CO3)4", "space_group": "R32", "property": "lattice thermal conductivity", "of": {"temperature_K": 300}, "method": {"name": "harmonic phonons by finite displacements in r²SCAN", "program": "Our DFT code for the forces and phonopy 4.13 for the interpolation, with our own scripts for the force constants and sums", "known_error": "In our tests of r²SCAN, 11 of 136 crystals with a measured structure had an imaginary mode, and in 7 crystals whose lowest mode was at 20i to 73i cm⁻¹, VASP's lay within 9 cm⁻¹ of it."}, "notes": ["The remaining notes are on the crystal's structure and ground state.", "The gap in r²SCAN is typically 20 to 30% too narrow, by our tests."], "caution": "Some of these results are doubtful; see the notes after them.", "values": {"conductivity_W_per_m_K": null}, "structure": {"cell": {"a": 9.53, "c": 7.807}, "sites": [["Ca", "3a", 0, 0, 0], ["Zn", "9d", 0.5379, 0, 0], ["C", "3b", 0, 0, 0.5], ["C", "9e", 0.4581, 0, 0.5], ["O", "9e", 0.5932, 0, 0.5], ["O", "9e", 0.8651, 0, 0.5], ["O", "18f", 0.0076, 0.2054, 0.1807]], "relaxed_in": "r²SCAN", "starting_structure": "a calculated one from the Alexandria database"}, "ground_state": {"method": "r²SCAN", "program": "our DFT code", "energy_above_hull_meV_per_atom": 16, "magnetic_order": "none"}, "notes_on_the_results": {"notes": ["No conductivity was calculated, since the Boltzmann equation needs every phonon to be real.", "There are imaginary modes at 2 of the 4 wavevectors that were calculated. The lowest calculated mode is 54i cm⁻¹ at Γ. It has 67% of its kinetic energy on O, 16% on Zn and 16% on Ca. O moves furthest. So the crystal would distort at 0 K, unless zero-point motion prevents it. Heat can make such a structure stable, which harmonic phonons can't show."]}, "run_times": {"this_property": ["Our DFT code, r²SCAN single point, 27 runs (20 atoms, 4×4×4 k-mesh): 14 to 21 s each on 4 vCPUs (AMD EPYC), summing to 8.4 min.", "Our DFT code, r²SCAN single point, 75 runs (40 atoms, 32 k-points): 11 to 24 s each on 16 vCPUs, summing to 18 min.", "Our DFT code, r²SCAN DFPT permittivity and Born charges with their ground state (20 atoms, 54 k-points, further k-points of its own for the field's response): 12 s on 16 vCPUs (AMD EPYC).", "phonopy, phonon spectrum and thermal properties from given force constants (20 atoms): 4 s on 4 vCPUs (AMD EPYC).", "phonopy, phonon density of states from given force constants (20 atoms): 2 s on 4 vCPUs (AMD EPYC).", "Together these used 5.5 vCPU-hours."]}}